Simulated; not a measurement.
{"formula": "BaMnP2O7", "space_group": "P-1", "property": "surface energy and band edges", "of": {"face": "(0 0 1)", "termination": "BaO, with PO2 at 0.99 Å beneath it as cut"}, "method": {"name": "r²SCAN+U (U = 1.7 eV on Mn) on a slab, with HSE06 for the band edges that are marked so", "program": "dft", "known_error": "Magnets with a gap are untested, and on ten faces of other crystals ionisation energies were on average 0.8 eV too low in r²SCAN and 0.4 eV off in HSE06, and up to 1.7 and 1.1 too low. No slab in those tests had a U."}, "notes": ["The slab was started in the crystal's magnetic order, and no other was tried at the face.", "The band edges are the crystal's own, and leave out the face's states in the gap.", "The moments are sizes, for each element's outermost atoms, however deep those lie. Each is within a sphere whose radius is about 0.4 of its atom's shortest bond, so a change in that bond at the face changes the value by that alone.", "The cut breaks 25.4 Ba–O (2.70 to 2.99 Å) bonds per nm², for the two new faces together.", "With a U, the d or f electrons at a face may have several states, and no other was sought.", "The slab is bare and stoichiometric. A learned potential (PET-OMat) chose its cut and starting positions, from which r²SCAN+U relaxed it, with its middle held. A reconstruction may have been missed.", "The remaining notes are on the crystal's structure and ground state.", "In our tests on oxides of divalent Mn or Ni, the gap in r²SCAN with a U was mostly too narrow, by up to 1.8 eV.", "r²SCAN+U can choose the wrong magnetic order, or give one to a crystal that really has none."], "values": {"surface_energy_J_per_m2": 0.69, "ionisation_energy_eV": 5.35, "electron_affinity_eV": 0.79, "ionisation_energy_hse06_eV": 6.07, "electron_affinity_hse06_eV": 0.47, "gap_at_face_eV": 4.03, "filled_surface_states_above_valence_top_eV": 0.53, "tensile_surface_stress_averaged_over_directions_N_per_m": -0.4, "outer_atoms_move_out_from_slab_middle_A": {"O": 0.16, "Ba": -0.53}, "moment_within_spheres_of_topmost_atoms_μB": {"Mn": 4.14}, "their_moment_within_spheres_in_the_crystal_μB": {"Mn": 4.19}}, "structure": {"cell": {"a": 5.475, "b": 7.21, "c": 7.609, "alpha": 102.42, "beta": 90.58, "gamma": 93.63}, "sites": [["Ba", "2i", 0.2224, 0.2712, 0.4342], ["Mn", "2i", 0.2057, 0.1224, 0.8971], ["P", "2i", 0.2856, 0.6766, 0.9025], ["P", "2i", 0.2871, 0.7681, 0.2929], ["O", "2i", 0.0656, 0.8899, 0.3059], ["O", "2i", 0.0944, 0.8268, 0.9013], ["O", "2i", 0.2274, 0.4945, 0.7692], ["O", "2i", 0.2667, 0.6245, 0.0988], ["O", "2i", 0.2797, 0.6483, 0.4333], ["O", "2i", 0.4577, 0.2304, 0.1074], ["O", "2i", 0.4742, 0.1089, 0.698]], "relaxed_in": "r²SCAN+U (U = 1.7 eV on Mn)", "starting_structure": "a calculated one from the Materials Project", "slab": {"atoms": 132, "thickness_A": 22.3, "surface_cell": {"a": 8.77, "b": 9.33, "gamma": 74.4}}}, "ground_state": {"method": "r²SCAN+U", "program": "dft", "energy_above_hull_meV_per_atom": 0, "magnetic_order": "antiferromagnetic"}, "run_times": {"this_property": ["The learned potential PET-OMat, first guess at the structure, which DFT may not use (44 atoms): 13 s on 4 vCPUs (AMD EPYC).", "The learned potential PET-OMat, screening and relaxations of candidate slabs, 4 runs: from 3.7 min (at most 96 atoms, 1 face) to 25 min (at most 200 atoms, 8 faces) on 16 vCPUs (AMD EPYC), summing to 44 min.", "r²SCAN+U relaxation in a fixed cell, 6 runs (4 k-points, spin-polarised, cell with vacuum): from 98 s (88 atoms, 7 steps) to 3.2 min (132 atoms, 7 steps) on 16 vCPUs (AMD EPYC), summing to 15 min.", "r²SCAN+U single point, 12 runs (spin-polarised): from 21 s (44 atoms, 30 k-points) to 2.7 min (132 atoms, 9 k-points, cell with vacuum) on 16 vCPUs, summing to 16 min.", "r²SCAN+U single point with band energies, 5 runs (spin-polarised): from 13 s (44 atoms, 8 k-points, bands at 1 k-point) to 8.0 min (132 atoms, 6 k-points, bands at 14 k-points, cell with vacuum) on 16 vCPUs, summing to 19 min.", "HSE06 single point with band energies (44 atoms, 8 k-points, bands at 1 k-point, spin-polarised): 60 s on 16 vCPUs (AMD EPYC).", "HSE06 single point, 3 runs (88 atoms, 4 k-points, spin-polarised, cell with vacuum): 4.8 to 5.7 min each on 16 vCPUs (AMD EPYC), summing to 15 min.", "Together these used 29 vCPU-hours.", "These runs were for 3 cuts of its faces together."]}}